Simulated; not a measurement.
{"material": "amorphous SiO₂/largely crystalline HfO₂ with an oxide layer of 75% W and 25% Mo", "family": "dipole layers between amorphous silica and largely crystalline hafnia", "design": {"dopant": "W", "codopant": "Mo", "share": 25}, "added_cations_1e14_per_cm2": {"Mo": 1.81, "W": 5.44}, "method": "Learned potentials made this structure. NEP89 quenched the two films, and PET-MAD relaxed them, and then, with every mass set to 25 u, melted the middle of the stack at 5000 K, held it at 3200 K for 4.5 ps, cooled it to 1400 K in 9 ps and then to 100 K, and relaxed it. r²SCAN at 500 eV (PAW, Γ point, dipole correction) then relaxed it for up to 12 steps, towards 0.12 eV/Å. Atoms tagged 0 stayed where the potentials put them, and those tagged 2 moved as one body. The undoped stacks' and crystalline oxides' values were calculated beforehand in the DFT code, with the same PAW files. A threshold shift is the vacuum step of a blank, which is the same stack with a layer of HfO₂, less this stack's.", "check_against_measurements": "This method missed its check: for six elements, differences between mean shifts were 0.32 V off, where 0.25 was allowed and predicting no change gives 0.44. That supports a large change's direction, and not its size. The other quantities are unchecked. No measured shift was compared for Mo. No measured shift was compared for W.", "limits": "There is no silicon channel, gate metal or fixed charge, and the layer was put at the interface by hand. The potentials have no explicit long-range electrostatics. PET-MAD's energies favour large dipoles more than r²SCAN's do, so it probably exaggerates differences between layers. The slab's free faces can set its gap. The melt's height is fixed by an assumed volume for each oxide, which the added thickness mostly repeats.", "note": "This is one small glass. Its step scatters from glass to glass by 0.6 to 1.2 V, depending on the layer, so only the mean of many is a prediction. A state's shares are as the DFT code divides it among the atoms, and another division would give other shares.", "zero_of_the_shifts": "The blank only adds HfO₂ to HfO₂, which should shift nothing, yet its vacuum step lies 0.26 ± 0.05 V from that of the stack with no layer, for an unknown cause. So the zero of these shifts is unsure by about that much, and those from the blank were mostly more negative than the measured ones. This layer's mean shift is negative from the blank and positive from the stack with no layer, so the calculation doesn't show which way it moves a threshold.", "threshold_shift_of_all_cells_V": {"mean": -0.197, "standard_error": 0.074, "cells": 125, "mean_from_the_stack_with_no_layer": 0.069}, "r2SCAN": {"vacuum_step_hafnia_less_silica_eV": -1.132, "slab_gap_eV": 2.705, "highest_filled_state_shares": {"O": 0.94, "Si": 0.0, "Hf": 0.06, "W": 0.0, "Mo": 0.0}, "lowest_empty_state_shares": {"O": 0.4, "Si": 0.01, "Hf": 0.01, "W": 0.56, "Mo": 0.02}, "threshold_shift_V": -0.543, "largest_force_left_eV_per_angstrom": 0.103, "dopants": {"Mo": {"effective_coordination_number": 3.85, "oxygen_bond_angstrom": 1.774, "share_of_its_oxygens_on_Si": 0.12, "share_of_its_oxygens_on_Hf": 0.5}, "W": {"effective_coordination_number": 4.66, "oxygen_bond_angstrom": 1.841, "share_of_its_oxygens_on_Si": 0.23, "share_of_its_oxygens_on_Hf": 0.46}}, "Si_O_Si_bridges": 44, "oxygens_on_one_Si": 8, "O_O_bonds": 0}, "structure_from_the_learned_potentials": {"cell_angstrom": [10.5, 10.5, 31.0], "elements": "O O O Si O O O Si Si Si O O O O Si O O O O O O O O O O Si Si O O O Si Si O Si O O Si O O O Si Si Si O Si O O Si O O O O O O O O Si O Si O O Si Si O Si O Si Si O Si O O O Hf O O Hf O O Hf O O O Hf O O Hf Hf Hf O O Hf Hf O O O Hf Hf O O O O O O O Hf O Hf Hf Hf O O O O O O O Hf O O Hf O O Hf O Hf O O O Hf Hf O Hf O O O O O O O O Hf Hf O O O O O O W O O O O W O O O W O Mo O O O W O W O O O O Mo W O O O", "tags": "10011101101011011000001010011010111000100000101001110010001011000011011122122111111212222111221121222212211112121222111122112111111121211222212111111111111111111111111111111111", "positions_angstrom": [[6.634, 9.208, 12.623], [8.244, 7.063, 5.236], [1.873, 1.411, 7.055], [4.009, 1.659, 12.648], [2.809, 2.696, 12.24], [2.527, 6.34, 10.177], [1.326, 9.439, 7.324], [6.643, 6.147, 10.77], [9.827, 2.504, 9.746], [7.905, 9.722, 8.531], [1.017, 4.606, 12.224], [9.821, 8.393, 6.514], [3.317, 6.019, 12.544], [3.573, 0.265, 12.007], [4.308, 3.884, 6.444], [0.964, 10.369, 11.679], [4.852, 3.946, 10.534], [9.495, 9.501, 8.861], [7.973, 9.884, 5.32], [5.726, 4.216, 5.721], [7.394, 2.097, 5.588], [3.8, 10.243, 7.549], [9.682, 0.954, 13.262], [7.485, 3.846, 7.637], [7.235, 5.798, 9.302], [7.238, 3.66, 6.024], [0.405, 1.994, 6.804], [9.15, 1.236, 10.569], [6.761, 4.84, 11.773], [1.698, 5.361, 7.791], [3.576, 6.927, 11.248], [2.68, 9.256, 8.172], [2.43, 3.874, 9.909], [2.449, 9.846, 11.28], [5.488, 2.124, 12.089], [7.784, 0.582, 7.65], [1.443, 4.853, 6.26], [3.001, 4.612, 5.75], [5.298, 9.753, 14.664], [8.394, 4.509, 5.246], [8.338, 4.94, 8.495], [3.43, 1.327, 7.444], [1.965, 6.646, 8.73], [0.536, 7.417, 8.787], [7.616, 8.892, 11.372], [4.382, 4.26, 8.048], [9.159, 4.004, 9.596], [0.031, 8.687, 7.916], [7.431, 8.528, 7.492], [2.448, 9.811, 9.67], [3.002, 8.38, 11.702], [7.65, 7.286, 11.295], [0.649, 3.451, 6.167], [0.347, 5.81, 5.457], [7.129, 9.568, 9.948], [4.195, 2.248, 6.357], [9.213, 5.822, 5.772], [9.158, 5.789, 7.399], [5.554, 3.768, 11.984], [9.852, 1.128, 5.924], [8.272, 5.365, 17.035], [9.884, 0.318, 11.772], [8.248, 0.815, 6.096], [3.086, 7.684, 8.111], [8.273, 8.459, 6.077], [10.147, 2.132, 8.199], [1.751, 3.483, 11.314], [3.885, 3.469, 9.355], [3.798, 1.894, 8.916], [6.118, 8.503, 13.977], [8.216, 8.129, 17.718], [5.122, 6.795, 10.734], [9.287, 1.084, 23.489], [5.364, 9.92, 24.189], [3.122, 8.064, 15.203], [4.09, 2.778, 25.387], [5.563, 6.241, 23.877], [0.357, 10.332, 21.554], [9.619, 7.958, 22.975], [3.077, 4.806, 21.506], [6.065, 3.298, 15.83], [7.142, 7.81, 15.03], [10.162, 8.082, 20.103], [2.983, 7.803, 25.133], [3.186, 2.798, 21.338], [1.195, 4.454, 23.694], [5.457, 2.708, 23.847], [7.917, 1.041, 25.025], [0.526, 6.45, 23.677], [4.821, 6.239, 21.722], [0.837, 1.04, 19.239], [6.904, 0.565, 21.376], [2.743, 4.457, 24.996], [3.544, 9.758, 25.582], [9.112, 3.833, 23.076], [7.307, 7.011, 22.818], [0.125, 2.652, 23.954], [9.864, 10.118, 19.772], [6.162, 8.189, 24.678], [7.012, 6.028, 25.374], [3.949, 4.361, 23.351], [6.478, 4.426, 23.47], [9.379, 6.036, 13.384], [8.877, 9.562, 24.987], [1.289, 8.398, 24.224], [1.016, 6.557, 20.163], [0.846, 3.339, 17.599], [7.797, 2.028, 18.577], [9.804, 3.704, 21.069], [8.138, 7.662, 24.548], [8.204, 9.476, 20.986], [9.286, 2.711, 25.506], [7.152, 6.164, 20.151], [1.612, 2.787, 25.559], [1.714, 6.212, 25.438], [1.267, 0.795, 24.018], [0.308, 9.367, 17.868], [8.474, 7.417, 21.224], [5.57, 9.562, 22.083], [2.908, 9.916, 21.102], [10.374, 9.891, 23.425], [4.017, 7.831, 23.475], [4.373, 4.615, 19.908], [2.006, 1.182, 20.906], [6.301, 0.098, 25.764], [4.921, 2.562, 19.912], [9.147, 3.685, 19.016], [3.282, 1.614, 19.145], [8.551, 1.742, 20.53], [3.966, 8.34, 21.431], [2.05, 1.667, 17.588], [6.307, 3.285, 18.703], [8.049, 4.354, 24.872], [9.758, 5.817, 21.355], [6.58, 0.979, 23.46], [1.863, 6.563, 22.131], [8.663, 0.202, 18.244], [6.811, 2.793, 25.355], [9.442, 6.087, 24.884], [3.967, 0.981, 23.511], [4.168, 6.069, 25.396], [7.02, 6.887, 16.794], [2.842, 1.177, 25.157], [5.804, 2.38, 21.692], [0.196, 5.942, 18.331], [3.387, 2.894, 16.549], [8.958, 2.535, 16.461], [10.042, 8.072, 15.659], [4.912, 4.134, 13.439], [0.155, 5.035, 13.851], [5.093, 7.278, 13.688], [9.985, 3.271, 14.056], [0.862, 1.338, 15.71], [8.942, 0.045, 15.574], [9.971, 4.574, 17.474], [4.029, 5.326, 15.539], [5.454, 8.535, 17.123], [2.991, 6.87, 19.96], [9.771, 1.661, 15.052], [1.605, 6.107, 14.334], [9.434, 9.167, 16.789], [1.226, 4.545, 20.482], [9.083, 9.421, 11.735], [10.453, 4.974, 15.756], [5.401, 6.252, 19.745], [4.116, 1.792, 14.279], [4.502, 3.428, 15.208], [0.57, 2.556, 10.779], [6.181, 0.89, 19.598], [5.255, 8.045, 19.851], [0.565, 2.436, 21.883], [4.908, 10.05, 16.446], [3.436, 6.601, 14.365], [3.229, 0.073, 16.848], [5.543, 6.08, 17.948], [6.007, 0.758, 16.951]]}, "structure_after_r2SCAN": {"cell_angstrom": [10.5, 10.5, 31.0], "elements": "O O O Si O O O Si Si Si O O O O Si O O O O O O O O O O Si Si O O O Si Si O Si O O Si O O O Si Si Si O Si O O Si O O O O O O O O Si O Si O O Si Si O Si O Si Si O Si O O O Hf O O Hf O O Hf O O O Hf O O Hf Hf Hf O O Hf Hf O O O Hf Hf O O O O O O O Hf O Hf Hf Hf O O O O O O O Hf O O Hf O O Hf O Hf O O O Hf Hf O Hf O O O O O O O O Hf Hf O O O O O O W O O O O W O O O W O Mo O O O W O W O O O O Mo W O O O", "tags": "10011101101011011000001010011010111000100000101001110010001011000011011122122111111212222111221121222212211112121222111122112111111121211222212111111111111111111111111111111111", "positions_angstrom": [[6.556, 9.294, 12.548], [8.244, 7.063, 5.236], [1.873, 1.411, 7.055], [4.025, 1.71, 12.673], [2.827, 2.754, 12.261], [2.52, 6.378, 10.184], [1.326, 9.439, 7.324], [6.668, 6.195, 10.757], [9.852, 2.523, 9.742], [7.905, 9.722, 8.531], [0.968, 4.625, 12.184], [9.821, 8.393, 6.514], [3.357, 6.005, 12.522], [3.556, 0.315, 12.042], [4.308, 3.884, 6.444], [0.968, 10.35, 11.662], [4.929, 3.93, 10.496], [9.495, 9.501, 8.861], [7.973, 9.884, 5.32], [5.726, 4.216, 5.721], [7.394, 2.097, 5.588], [3.8, 10.243, 7.549], [9.828, 1.13, 13.24], [7.485, 3.846, 7.637], [7.257, 5.829, 9.292], [7.238, 3.66, 6.024], [0.405, 1.994, 6.804], [9.169, 1.282, 10.584], [6.808, 4.878, 11.745], [1.698, 5.361, 7.791], [3.594, 6.938, 11.244], [2.68, 9.256, 8.172], [2.491, 3.926, 9.938], [2.469, 9.861, 11.294], [5.511, 2.152, 12.102], [7.784, 0.582, 7.65], [1.443, 4.853, 6.26], [3.001, 4.612, 5.75], [5.254, 9.903, 14.58], [8.394, 4.509, 5.246], [8.338, 4.94, 8.495], [3.43, 1.327, 7.444], [1.965, 6.646, 8.73], [0.536, 7.417, 8.787], [7.607, 8.966, 11.371], [4.382, 4.26, 8.048], [9.175, 4.018, 9.592], [0.031, 8.687, 7.916], [7.431, 8.528, 7.492], [2.481, 9.804, 9.681], [3.03, 8.395, 11.734], [7.652, 7.359, 11.27], [0.649, 3.451, 6.167], [0.347, 5.81, 5.457], [7.127, 9.622, 9.941], [4.195, 2.248, 6.357], [9.213, 5.822, 5.772], [9.158, 5.789, 7.399], [5.609, 3.793, 11.955], [9.852, 1.128, 5.924], [8.406, 5.664, 16.963], [9.915, 0.382, 11.796], [8.248, 0.815, 6.096], [3.086, 7.684, 8.111], [8.273, 8.459, 6.077], [10.147, 2.132, 8.199], [1.767, 3.512, 11.314], [3.914, 3.464, 9.356], [3.798, 1.894, 8.916], [6.048, 8.633, 13.923], [8.265, 8.424, 17.652], [5.134, 6.808, 10.707], [9.434, 1.418, 23.4], [5.511, 10.254, 24.101], [3.096, 8.188, 15.212], [4.237, 3.112, 25.298], [5.71, 6.575, 23.788], [0.488, 10.653, 21.468], [9.761, 8.292, 22.887], [3.206, 5.11, 21.425], [6.128, 3.53, 15.78], [7.113, 7.968, 14.946], [10.298, 8.405, 20.01], [3.13, 8.137, 25.045], [3.31, 3.106, 21.261], [1.342, 4.788, 23.605], [5.604, 3.042, 23.758], [8.064, 1.375, 24.936], [0.673, 6.784, 23.588], [4.965, 6.573, 21.629], [0.917, 1.351, 19.178], [7.032, 0.902, 21.285], [2.89, 4.791, 24.908], [3.691, 10.092, 25.493], [9.262, 4.174, 22.989], [7.452, 7.336, 22.729], [0.272, 2.986, 23.865], [9.957, 10.436, 19.702], [6.31, 8.523, 24.59], [7.159, 6.362, 25.286], [4.096, 4.695, 23.262], [6.625, 4.76, 23.381], [9.345, 6.248, 13.249], [9.024, 9.896, 24.898], [1.436, 8.733, 24.135], [1.167, 6.88, 20.051], [0.951, 3.613, 17.548], [7.934, 2.365, 18.502], [9.961, 4.047, 20.996], [8.285, 7.997, 24.46], [8.332, 9.794, 20.927], [9.433, 3.045, 25.418], [7.289, 6.488, 20.055], [1.759, 3.121, 25.47], [1.861, 6.546, 25.349], [1.414, 1.129, 23.93], [0.358, 9.689, 17.762], [8.621, 7.739, 21.143], [5.703, 9.89, 21.991], [3.037, 10.231, 21.023], [10.522, 10.225, 23.337], [4.164, 8.165, 23.387], [4.516, 4.917, 19.853], [2.127, 1.493, 20.833], [6.448, 0.432, 25.676], [5.036, 2.862, 19.81], [9.267, 4.034, 18.968], [3.366, 1.907, 19.073], [8.688, 2.034, 20.441], [4.113, 8.673, 21.347], [2.112, 1.878, 17.539], [6.426, 3.587, 18.604], [8.196, 4.688, 24.783], [9.914, 6.152, 21.273], [6.727, 1.314, 23.372], [2.006, 6.881, 22.036], [8.727, 0.505, 18.178], [6.958, 3.127, 25.266], [9.589, 6.421, 24.796], [4.114, 1.316, 23.422], [4.315, 6.403, 25.307], [7.11, 7.123, 16.739], [2.99, 1.511, 25.069], [5.938, 2.714, 21.588], [0.364, 6.236, 18.208], [3.467, 3.075, 16.526], [9.025, 2.822, 16.485], [10.027, 8.442, 15.534], [4.961, 4.199, 13.389], [0.083, 5.221, 13.746], [5.021, 7.411, 13.643], [9.728, 3.525, 13.972], [0.864, 1.681, 15.615], [8.861, 0.374, 15.528], [10.101, 4.846, 17.413], [3.933, 5.44, 15.441], [5.49, 8.793, 17.056], [3.133, 7.189, 19.864], [9.746, 1.932, 15.011], [1.515, 6.368, 14.127], [9.451, 9.488, 16.726], [1.368, 4.87, 20.39], [9.04, 9.525, 11.816], [10.545, 5.16, 15.647], [5.53, 6.569, 19.684], [4.15, 1.891, 14.3], [4.556, 3.577, 15.163], [0.639, 2.552, 10.721], [6.291, 1.203, 19.512], [5.398, 8.362, 19.759], [0.703, 2.766, 21.8], [4.864, 10.258, 16.356], [3.359, 6.751, 14.31], [3.174, 0.249, 16.804], [5.634, 6.348, 17.881], [5.928, 1.0, 16.82]]}, "run_times": ["melt and quench of 2 cells with the learned potential PET-MAD, 64 runs (176 atoms): 2,081 to 5,469 s each on 4 vCPUs (AMD EPYC, Intel Xeon).", "r²SCAN relaxation, 127 runs (176 atoms): 154 to 815 s each on 16 vCPUs (AMD EPYC, Intel Xeon).", "HSE06 single point, 4 runs (176 atoms): 682 to 804 s each on 16 vCPUs (AMD EPYC, Intel Xeon)."]}